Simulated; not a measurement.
{"formula": "CaInGaF6", "space_group": "P312", "property": "Bader charges", "method": {"name": "r²SCAN, with Bader's analysis of the density", "program": "our DFT code", "known_error": "In our tests on over 100 crystals, our DFT code's and VASP's mean charges of an element differed by 0.01 e in the median, and by about 0.3 e at most, in perchlorates, where our DFT code's match a calculation with all the electrons."}, "notes": ["A Bader charge is not an oxidation state: in a salt it's usually smaller, and in an alloy it also counts how the atoms share the space.", "Our own script averages the atoms' charges, and gives any maximum of the density on a bond between two like atoms of a non-metal or metalloid to those atoms.", "The remaining notes are on the crystal's structure and ground state.", "The gap of a halide in r²SCAN is typically 25 to 35% too narrow, by our tests."], "structure": {"cell": {"a": 5.667, "c": 5.632}, "sites": [["Ca", "1a", 0, 0, 0], ["In", "1d", "1/3", "2/3", 0.5], ["Ga", "1e", "2/3", "1/3", 0], ["F", "6l", 0.3794, 0.0661, 0.8098]], "relaxed_in": "r²SCAN", "starting_structure": "a calculated one from the Alexandria database"}, "values": {"mean_charges_e": {"Ca": 1.69, "In": 0.98, "Ga": 2.18, "F": -0.81}, "mean_basin_volumes_Å3": {"Ca": 12.2, "In": 31.1, "Ga": 6.5, "F": 16.9}}, "ground_state": {"method": "r²SCAN", "program": "our DFT code", "energy_above_hull_meV_per_atom": 69, "magnetic_order": "none"}, "notes_on_the_results": {"notes": ["The basins leave out 3% of the cell, where the density is under 0.001 electrons per bohr³."]}, "run_times": {"this_property": ["Our DFT code, r²SCAN single point with Bader charges (9 atoms, 7×7×7 k-mesh): 19 s on 4 vCPUs (AMD EPYC)."]}}